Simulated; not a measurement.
{"fragment": "SiH2I2", "formula": "SiH2I2", "covered_by": "acac*, 4 in the cell, or 2.6 a nm²", "abbreviations": {"acac": "acetylacetonate, C5H7O2"}, "face": "CoSi(100)", "about": "Part of a network of reactions for the thermal atomic layer deposition of CoSi on itself. The slab was cut from the crystal at rev-vdW-DF2's lattice (a = 4.419 Å), and is 7.5 Å thick, with its lowest 50% of atoms held and Co and Si outermost. In rev-vdW-DF2 it had the lowest surface energy, by only 1 to 3%, of 29 endings of 6 low-index faces that aren't polar, each in its smallest cell, at chemical potentials midway between those of the film's equilibria with its two neighbouring solids. In rev-vdW-DF2's tests of this slab with Cl, CO and an adatom, a finer k-mesh than the energies' moved an energy of adsorption by up to 0.008 eV (0.5%), a wider cell (where the site was the same) by 0.005 eV (0.3%), and more held layers by 0.01 eV (0.7%), where the percentages are of those energies' mean size. The clean slab has no moment in rev-vdW-DF2, but r²SCAN+rVV10 has a magnetic state that is 20 meV an atom lower, which isn't used.", "method": "Plane-wave PAW DFT in our DFT code. rev-vdW-DF2 made the structures and vibrations, from starts that learned potentials proposed, and r²SCAN+rVV10, optB88-vdW and RPBE are single points on those structures. optB88-vdW is close kin to rev-vdW-DF2, so their agreement shows little. RPBE has no dispersion, so it binds large fragments too weakly, to the slab and to each other. A star marks what is adsorbed. Energies are electronic, with no zero-point energy unless they say so. PET-MAD ran with D3 dispersion. The slab is Co64Si64, with its lowest 64 atoms held, in a cell of 1.56 nm² by 27.5 Å, with a dipole correction. Its k-mesh is 2×2 shifted for structures and 2×2 shifted for energies, which are extrapolated from a Gaussian smearing of 0.2 eV. Each energy had a search for lower electronic states. rev-vdW-DF2's also tested for a magnet, and the other methods have spin only where it found one. In a bond or a structure the slab's atoms are marked (s) and the layer's (l), and z is from the slab's highest atom under the layer alone. Atoms count as bonded within 1.22 times the sum of their covalent radii plus 0.1 Å, and hollows of different stacking aren't told apart. Wavenumbers are with the slab held still, so by the reduced mass the stretch of a bond to one of its atoms is too low, by up to about half where that atom is much the lighter. The layer is held still too, so the stretch of a heavy atom's bond to one of its light atoms can be several times too low. The layer's copies are spectators, and whatever the equation names is added to them. Every structure has that same count, which stay whole on the slab but are arranged anew, and its energy is taken against the layer alone, as its own search arranged it, which needn't be the lowest way. What is added can squeeze the spectators into the rest of a small cell, which can cost more than on a wide face at this coverage. Only a metal atom that is added, bare or in a complex, may bond to spectators, and not if one of its ligands is their like. Any other bond to one counts as another species, and so as another step. Whether such a layer would form, or last at a process's temperature, isn't tested here.", "the_layer_alone_in_rev-vdW-DF2": {"copies_by_their_bonds": {"C to 1 Co (×3); O to 1 Si (×2)": 1, "C to 1 Co (×2); O to 1 Si (×2)": 1, "C to 1 Co; C to 1 Co and 1 Si; O to 1 Si (×2)": 1, "O to 1 Co; O to 1 Si": 1}}, "known_errors": ["Against 9 binding energies of H, O and small molecules on Ru, Rh and Ir, derived from measurements, the mean absolute error was 0.33 eV (29% of the mean size) in rev-vdW-DF2, 0.49 (43%) in r²SCAN+rVV10, 0.33 (29%) in optB88-vdW and 0.29 (25%) in RPBE. In rev-vdW-DF2, all of them were too strong. RPBE's error is mostly that of NH₃ and two alkanes, which it binds too weakly or not at all. In rev-vdW-DF2, 7 differences between them of over 0.2 eV (0.61 on average) were 25% off, and 100% had the right sign. So rev-vdW-DF2 missed our pass mark (0.2 eV and 25%, with differences under 50% off and 85% right in sign). Trends between faces are barely tested. No measured case had a halogen, a precursor or a large ligand, or was on Mo or a compound.", "That check is of clean faces. Among spectators only two values were checked, water's binding among O on Ru and CO's barrier to burning among O on Rh (with 0.44 of a layer, against the measured 0.5), and the mean absolute error was 0.18 eV (20% of the mean size) in rev-vdW-DF2, 0.33 (37%) in r²SCAN+rVV10, 0.18 (21%) in optB88-vdW and 0.27 (30%) in RPBE. These are too few for a pass.", "A lower arrangement may exist. A fragment that is no step's reactant has seldom had such a start.", "Of 161 random states and tops on covered faces, a search twice as long from another seed found one lower by over 0.1 eV for 29 (18%), by 1.12 eV at most, and only a higher one for 25. It found one for 1 of the 2 that had none.", "In 14 random cases with no spin in the narrower cells, VASP's r²SCAN+rVV10 gave the saddles' heights over their two ends within 0.008 eV of this program's on average (1.0% of their mean size), and 0.04 eV at worst."], "search": "The learned potential PET-MAD relaxed 56 starts, and then 32 changes to the lowest. The starts brought the free molecule down onto the layer or into a hole in it, or took its poses from the clean face, so a lower form may lie behind a barrier. Some were set aside, as it broke up (5 starts); it bonded to a spectator (3 starts); two spectators came within bonding distance (1 start); a spectator rose out of contact with the slab (1 start). Another learned potential relaxed the lowest again. DFT relaxed 4 of the proposed structures. The given state is from one that was taken from the path of a step.", "reaction": "SiH2I2(g) → SiH2I2*", "its_energy_eV": {"covered": {"rev-vdW-DF2": -1.1, "r²SCAN+rVV10": -1.2, "optB88-vdW": -1.28, "RPBE": 0.19, "range": "1.47 eV, 156% of their mean size (0.18 eV without RPBE)", "signs": "differ, but only by RPBE's"}, "clean": {"rev-vdW-DF2": -2.5, "r²SCAN+rVV10": -2.73, "optB88-vdW": -2.39, "RPBE": -1.22}}, "rise_from_the_clean_face_eV": {"rev-vdW-DF2": 1.4, "r²SCAN+rVV10": 1.54, "optB88-vdW": 1.12, "RPBE": 1.41, "range": "0.42 eV, 31% of their mean size (0.42 eV without RPBE)", "signs": "agree"}, "entrance": "PET-MAD pressed the molecule through the layer onto the slab and lifted it off in several ways, and DFT relaxed only the highest point of the lowest one or two, with the height of its centre held and springs that keep its bonds from stretching far, which can raise it. A point whose layer then moved by over 0.8 Å is passed over, so the easiest way in may be lower. It lay 6.6 Å from the slab, and at 1.25 eV against the free molecule in rev-vdW-DF2. It was still 1.5 Å above the layer there, so that energy probably comes from bending the molecule or rearranging the layer, which weren't told apart. It may be a real cost of getting ready to bind, or may be the search's. The layer moved by up to 0.5 Å in that relaxation, so a point further in may lie higher.", "in_rev-vdW-DF2": {"bonded": "I to 1 Co; Si to 1 Co and 1 Si; H to 1 Co", "bonded_on_the_clean_face": "I to 1 Co; Si to 1 Co and 1 Si; H to 1 Co; I to 1 Co and 1 Si", "bonds_to_the_slab_Å": {"I1–Co(s)": [2.58], "Si2–Co(s)": [2.21], "Si2–Si(s)": [2.74], "H3–Co(s)": [1.55]}, "own_bonds_Å": {"I1–Si2": 2.71, "Si2–H3": 1.82, "Si2–H4": 1.5, "Si2–I5": 2.59}, "bader_charge_e": -0.22, "bader_charges_e": {"I1": -0.28, "Si2": 1.46, "H3": -0.29, "H4": -0.64, "I5": -0.48}, "work_function_eV": {"the_layer_alone": 3.63, "with_it": 3.73}, "wavenumbers_cm-1": "42 59 65 77 91 113 194 244 352 414 634 721 768 1718 2059", "to_the_nearest_spectators_Å": ["I5–H(l) 2.75", "I1–H(l) 2.89", "Si2–O(l) 2.99"], "structure_Å": "I1 0.00 0.00 2.24; Si2 1.98 1.84 1.97; H3 2.71 3.38 1.34; H4 3.13 0.96 2.39; I5 1.74 2.75 4.39; Co(s) -0.92 -0.25 -0.16; Si(s) 3.13 0.73 -0.26; Co(s) 2.14 2.84 0.01; H(l) 2.94 5.14 3.76; H(l) -1.85 -2.22 2.33; O(l) -0.52 3.46 1.74"}, "notes": ["Some of the clean face's values are from a cell of another width."], "doubts": ["Some of these results are doubtful; see the notes after them."], "notes_on_the_results": {"doubts": ["On PET-MAD 8 of 56 starts of SiH2I2* broke up, so it may split where it reaches the slab, as most of those starts put it in a ready hole in the layer. Its state is only the lowest that stayed whole.", "In rev-vdW-DF2 1 of 4 starts of SiH2I2* on the clean face didn't stay as they were. The lowest of those became SiHI2* + H*, 0.06 eV below the given state, which may be short-lived.", "On PET-MAD 35 of 112 starts of SiH2I2* on the clean face broke up, so it may split as it lands. Its state is only the lowest that stayed whole."]}, "run_times": ["a search for a fragment's layers with the learned potential PET-MAD (268 atoms): 9,609 s on 16 vCPUs (AMD EPYC).", "anneals by molecular dynamics, and relaxations with a learned potential, and not DFT (184 atoms): 136 s on one shared H100.", "relaxations with a learned potential, and not DFT, 2 runs (184 to 189 atoms): 2 to 3 s each on one shared H100.", "rev-vdW-DF2 relaxation of a slab in our DFT code, 8 runs (184 to 189 atoms): 68 to 1,196 s each on 16 vCPUs (AMD EPYC, Intel Xeon).", "rev-vdW-DF2 single point on a slab in our DFT code, with a search for lower electronic states, 6 runs (184 to 189 atoms): 81 to 3,051 s each on 16 vCPUs (AMD EPYC, Intel Xeon).", "a search for a fragment's poses with the learned potential PET-MAD (133 atoms): 1,487 s on 16 vCPUs (AMD EPYC).", "a search for a fragment's poses among spectators with the learned potential PET-MAD (189 atoms): 2,476 s on 16 vCPUs (AMD EPYC).", "r²SCAN+rVV10 single point on a slab in our DFT code, with a search for lower electronic states, 4 runs (184 to 189 atoms): 288 to 508 s each on 16 vCPUs (AMD EPYC).", "optB88-vdW single point on a slab in our DFT code, with a search for lower electronic states, 4 runs (184 to 189 atoms): 81 to 100 s each on 16 vCPUs (AMD EPYC).", "RPBE single point on a slab in our DFT code, with a search for lower electronic states, 4 runs (184 to 189 atoms): 53 to 103 s each on 16 vCPUs (AMD EPYC, Intel Xeon).", "rev-vdW-DF2 force constants of an adsorbate by finite differences in our DFT code (189 atoms): 890 s on 16 vCPUs (AMD EPYC).", "rev-vdW-DF2 relaxation with a molecule's height held in our DFT code, with the learned potential PET-MAD choosing the steps, 2 runs (189 atoms): 601 to 1,107 s each on 16 vCPUs (Intel Xeon)."]}